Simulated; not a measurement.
{"step": "Si–H + H on an anion → bare Si + H₂, in a cell of charge +1", "site": "a dangling bond on Si, backed by three Si", "place": "0.8 Å into the Si from interface 2, Si(001) under SiO₂", "stack": "SiO₂ on Si(001) (model 3)", "series": ["H that takes the H off one passivated site (at H110, a dangling bond on Si, backed by three Si) in a stack of SiO₂ on Si(001) (model 3), by that H", "the step X–H + H on an anion → bare X + H₂, in a cell of charge +1 (X is the site's own atom), at the dangling bonds in a stack of SiO₂ on Si(001) (model 3)", "X–H + H on an anion → bare X + H₂, in a cell of charge +1 (X is the site's own atom), at the dangling bond that H110 leaves in a stack of SiO₂ on Si(001) (model 3), and in stacks of the same bonding, by the channel's share of Ge"], "model": "The clean cell has 208 atoms and is 10.9 × 10.9 Å in the plane. It repeats 18 Å of Si and 12 Å of amorphous SiO₂, with no vacuum. In the plane the Si has r²SCAN's lattice constant (a = 5.444 Å). The film is one small, fully bonded network of about 2.2 g/cm³, which stands in for the glass. The channel's atoms with one, two and three bonds to O number 2, 5 and 2 at interface 1, and 2, 5 and 0 at interface 2. The cell is one of 48 networks that were annealed by switching bonds under a model of springs, with six H atoms on chosen sorts of site. The learned potential PET-MAD relaxed the lowest, and r²SCAN chose among eight for a low energy, a clean gap, a small field in the channel and a usual density. The cell was aged until 47 anneals and pushes with PET-MAD proposed nothing that r²SCAN put 0.01 eV lower. r²SCAN then relaxed its atoms and its period. A real interface has many local structures, and this is only one. The disorder of so small a cell leaves a built-in field of about 0.5 V/nm in the film, in HSE06, which shifts its levels with depth.", "method": "Plane-wave PAW DFT in our DFT code, with waves that fade out about a cutoff of 510 eV and end at 561, the one k-point (¼, ¼, ¼) and 0.01 eV of Gaussian smearing. A model of springs sketched routes for this step, with its possible partners and the sides from which they meet. A learned potential followed those, and proposed 4 routes. The meta-GGA r²SCAN took a single point at each one's top, and relaxed the ends of each, with all atoms free in a fixed lattice. It ran a climbing-image nudged elastic band of five inner images on 2 of them, and the one with about the lowest top is given, with a preference for the named bonds and for low ends. The screened hybrid HSE06 then relaxed that route's ends and band again. The values in the double range-separated hybrid HISS are single points on HSE06's structures. A charge's periodic images are removed by this study's own solution of Komsa and Pasquarello's model for layered dielectrics. A band edge is the bulk's in the same functional, lined up by the potential in its layer. Every functional's start, top and end were solved with a search for lower electronic states. This is one step at one site of one model, and another mechanism can be lower. The energies have no vibrations, tunnelling or temperature.", "known_errors": "Against 10 measured activation energies of H₂'s reaction with dangling bonds and of the H's loss, with zero-point terms, HSE06 was 0.35 eV off on average (16% of their size). That missed our marks, but beat predicting no change between like cases. The others' mean misses were: HISS 0.36 eV (17%), r²SCAN 0.39 eV (18%). At the Si and Ge of a channel, its barriers counted from H₂ in the gas were on average 0.33 eV too low (21%), and its energies to free an H atom 0.48 eV too high (18%). Some of the measured barriers count from H₂ dissolved in the oxide, which could move that first error by 0.1 eV (6%) either way. Those are all in Si, SiGe, SiC or SiO₂, and no other material's, passivant's or step's energy was checked. This stack's HSE06 barrier for holes from Si into amorphous SiO₂, as a mean over its interfaces, is 0.69 eV (15%) under the median of 4 laboratories' measurements. This stack's HSE06 barrier for electrons from the valence edge of Si into amorphous SiO₂, as a mean over its interfaces, is 0.55 eV (13%) under the median of 2 laboratories' measurements. In 162 cases drawn at random, a wider search from another seed found a top over 0.1 eV lower in r²SCAN for 11, by up to 1.05 eV (65% of its barrier). In 124 cases, VASP's r²SCAN barrier on the same structures differed by 0.01 eV on average (0.9%). A site alone was relaxed once from the clean stack's structure, with no search for lower forms. ", "notes": ["In HSE06 and r²SCAN the end's H₂ is stretched, so it is bound to the site and not free.", "In r²SCAN another route's start, with the reactants placed otherwise, lies 0.22 eV under this one's, so the barrier from there is that much higher."], "conventions": "The reaction energy is the end's less the start's. Each is this route's own local minimum, with the reactants or the products side by side, and their lowest form can lie well under it. Atoms keep their numbers in the clean stack, but for added ones and the site's own H, which follow those, and z runs across the layers. Each near atom is given in one periodic image, so a bond may cross the cell's edge. An IAO charge is an atom's charge in our DFT code's intrinsic atomic orbitals. This thin cell's gap is wider than the bulk's, so it can hold a carrier on atoms that it would leave in a thick layer.", "bonds_in_HSE06": {"broken": ["Si7–H209", "O186–H210"], "formed": ["H209–H210"]}, "barrier_eV": {"HSE06": 0.29, "HISS": 0.37, "r²SCAN": 0.18}, "reverse_barrier_eV": {"HSE06": 0.25, "HISS": 0.31, "r²SCAN": 0.21}, "reaction_energy_eV": {"HSE06": 0.04, "HISS": 0.06, "r²SCAN": -0.02}, "eV over the neutral dangling bond alone, H₂ in the gas and a hole at the valence edge of Si": {"start": {"HSE06": 0.08, "HISS": -0.11, "r²SCAN": 0.44}, "top": {"HSE06": 0.36, "HISS": 0.26, "r²SCAN": 0.62}, "end": {"HSE06": 0.12, "HISS": -0.05, "r²SCAN": 0.42}}, "agreement_of_the_functionals": {"spread_of_the_barrier": "0.19 eV, or 66% of HSE06's barrier", "all_give_the_reaction_energy_one_sign": false}, "paths": {"HSE06": {"distance_along_it_angstrom": [0.0, 0.27, 0.48, 0.74, 1.09, 1.38, 1.72], "uncorrected_energy_eV": [0.0, 0.02, 0.12, 0.31, 0.19, 0.11, 0.1], "lengths_angstrom": {"Si7–H209": [1.51, 1.51, 1.54, 1.65, 1.77, 1.84, 1.87], "O186–H210": [1.0, 1.01, 1.09, 1.39, 1.77, 2.03, 2.14], "H209–H210": [1.41, 1.34, 1.16, 0.91, 0.8, 0.79, 0.79]}}, "r²SCAN": {"distance_along_it_angstrom": [0.0, 0.3, 0.62, 0.91, 1.15, 1.42, 1.65], "uncorrected_energy_eV": [0.0, 0.04, 0.21, 0.14, 0.07, 0.04, 0.04], "lengths_angstrom": {"Si7–H209": [1.52, 1.53, 1.65, 1.76, 1.82, 1.88, 1.91], "O186–H210": [1.02, 1.06, 1.39, 1.69, 1.92, 2.07, 2.12], "H209–H210": [1.35, 1.22, 0.91, 0.81, 0.79, 0.79, 0.78]}}}, "hydrogen's_vibrations_in_r²SCAN": {"moving_atoms_with_all_others_held": ["H209", "H210"], "harmonic_modes_per_cm": {"start": [555, 598, 818, 1263, 2011, 2692], "top": ["363i", 435, 739, 1161, 1539, 2152], "end": [164, 253, 440, 651, 832, 3766]}, "zero_point_energy_to_add_eV": {"barrier": {"H": -0.118, "D": -0.084}, "reverse_barrier": {"H": -0.005, "D": -0.003}, "reaction_energy": {"H": -0.114, "D": -0.08}}}, "rates": {"about": "Estimates as (kT/h) exp(−barrier/kT), with any zero-point term above, and with no entropy or tunnelling. They are for atoms that already lie as at that end, so the supply of a reactant isn't in them. A barrier under 0.15 eV has none, nor has a path with no top between its ends, or an end that is held or that lies over a dip. The isotope ratio is from the harmonic partition functions of the modes above. An error of 0.1 eV is a factor of 18 at 125 °C, and of 6 at 400 °C.", "forward at 125 °C": {"log10_per_second": {"HSE06": 10.7, "HISS": 9.7}, "spread_in_decades": 1.0, "rate_over_that_with_D_for_every_moving_H": 2.9}, "forward at 400 °C": {"log10_per_second": {"HSE06": 11.9, "HISS": 11.3}, "spread_in_decades": 0.6, "rate_over_that_with_D_for_every_moving_H": 2.0}, "reverse at 125 °C": {"log10_per_second": {"HSE06": 9.8, "HISS": 9.1, "r²SCAN": 10.3}, "spread_in_decades": 1.2, "rate_over_that_with_D_for_every_moving_H": 1.8}, "reverse at 400 °C": {"log10_per_second": {"HSE06": 11.3, "HISS": 10.9, "r²SCAN": 11.6}, "spread_in_decades": 0.7, "rate_over_that_with_D_for_every_moving_H": 1.8}}, "electrons_in_HSE06": {"gap of Si, eV": 1.13, "start": {"iao_charges": {"H209": -0.14, "H210": 0.4, "Si7": 0.09, "O186": -0.75}}, "top": {"iao_charges": {"H209": -0.07, "H210": 0.26, "Si7": 0.19, "O186": -0.84}}, "end": {"iao_charges": {"H209": 0.1, "H210": 0.11, "Si7": 0.21, "O186": -0.93}, "localised orbitals over the valence edge of Si": [{"eV": 0.86, "spin": "both", "filling": 0.0, "largest_shares": {"Si7": 0.2, "Si8": 0.05, "Si16": 0.04, "Si24": 0.04}}]}}, "ends_in_HSE06": {"start": [{"atom": "H209", "bonds_angstrom": {"Si7": 1.51}}, {"atom": "H210", "bonds_angstrom": {"O186": 1.005}}, {"atom": "Si7", "bonds_angstrom": {"H209": 1.51, "Si15": 2.361, "Si16": 2.372, "Si8": 2.411}, "bond_angles_degrees": [100.1, 109.9, 110.0, 110.2, 110.5, 115.8]}, {"atom": "O186", "bonds_angstrom": {"H210": 1.005, "Si128": 1.751, "Si116": 1.758}, "bond_angles_degrees": [104.2, 109.5, 144.1]}], "end": [{"atom": "H209", "bonds_angstrom": {"H210": 0.787}}, {"atom": "H210", "bonds_angstrom": {"H209": 0.787}}, {"atom": "Si7", "bonds_angstrom": {"Si15": 2.343, "Si16": 2.357, "Si8": 2.425}, "bond_angles_degrees": [114.5, 114.5, 115.3]}, {"atom": "O186", "bonds_angstrom": {"Si128": 1.618, "Si116": 1.628}, "bond_angles_degrees": [153.1]}]}, "near_atoms_in_HSE06_angstrom": {"start": {"H210": [0.06, -0.41, -0.24], "H209": [-0.14, 0.78, 0.48], "O186": [-0.21, -1.08, -0.94], "Si7": [0.13, 0.97, 1.96], "Si128": [-1.96, -1.14, -0.82], "Si116": [1.15, -1.42, -1.99], "O175": [-2.16, -1.2, 0.77], "O146": [2.33, -0.57, -1.28], "O167": [-2.5, 0.21, -1.46], "Si16": [0.98, -0.93, 3.1], "O194": [0.7, -0.79, -3.38], "O185": [2.03, 3.13, 0.27], "O156": [2.95, -2.12, 0.67], "O159": [0.04, 1.77, -3.29], "Si8": [1.81, 2.69, 1.86], "Si139": [3.6, -1.07, -0.35], "O165": [1.4, -3.0, -1.93], "O181": [-2.42, -2.51, -1.52], "Si15": [-1.79, 1.78, 3.06], "O170": [-0.97, 3.56, -1.5], "O184": [0.94, -3.71, 1.34], "O161": [-2.78, 3.57, 0.39], "Si11": [3.63, 1.77, 3.08], "Si24": [2.36, 0.36, 4.48], "Si23": [-0.52, 3.14, 4.51], "Si14": [0.93, 4.42, 3.19]}, "top, those over 0.1 Å from the start": {"H210": [0.0, 0.0, 0.0], "H209": [-0.01, 0.82, 0.39], "Si116": [1.08, -1.37, -1.91]}, "end, those over 0.1 Å from the start": {"H210": [0.01, 0.41, 0.35], "H209": [-0.25, 1.16, 0.36], "O186": [-0.28, -1.16, -1.06], "Si7": [0.18, 1.03, 2.17], "Si116": [1.06, -1.4, -1.94], "O194": [0.8, -0.77, -3.41], "O181": [-2.56, -2.47, -1.52]}}, "other_routes_in_r²SCAN": ["Its top lies 0.15 eV over the given one's."], "run_times": ["r²SCAN relaxation in our DFT code (208 atoms): 37 s on 16 vCPUs (AMD EPYC).", "r²SCAN single point with a search for lower states in our DFT code, 5 runs (207 to 209 atoms): 67 to 138 s each on 16 vCPUs (AMD EPYC, Intel Xeon).", "sketches of the reaction's routes from a model of springs: 2 s on 2 vCPUs (AMD EPYC).", "searches for saddles and their ends with a learned potential, and not DFT (209 atoms): 15 s on one shared H100.", "r²SCAN single point in our DFT code, 4 runs (209 atoms): 27 to 77 s each on 16 vCPUs (AMD EPYC, Intel Xeon).", "r²SCAN relaxation of a reaction's end in our DFT code, 9 runs (207 to 209 atoms): 40 to 273 s each on 16 vCPUs (AMD EPYC, Intel Xeon).", "r²SCAN elastic band in our DFT code, 2 runs (209 atoms): 339 to 520 s each on 16 vCPUs (AMD EPYC).", "HSE06 relaxation in our DFT code (208 atoms): 17 s on one H200.", "HSE06 single point with a search for lower states in our DFT code (208 atoms): 27 s on one H200.", "HSE06 relaxation of a reaction's end in our DFT code, 2 runs (209 atoms): 245 to 306 s each on 16 vCPUs (AMD EPYC).", "HSE06 elastic band in our DFT code (209 atoms): 2,960 s on 16 vCPUs (Intel Xeon).", "HSE06 single point with a search for lower states in our DFT code, 4 runs (207 to 209 atoms): 26 to 27 s each on one H100.", "HSE06 relaxation of a reaction's end in our DFT code (207 atoms): 22 s on one H100.", "HISS single point with a search for lower states in our DFT code, 3 runs (209 atoms): 41 to 42 s each on one H100.", "HISS single point with a search for lower states in our DFT code, 2 runs (207 to 208 atoms): 48 to 50 s each on one H200.", "r²SCAN displacements of hydrogen in our DFT code, 3 runs (209 atoms): 185 to 405 s each on 16 vCPUs (AMD EPYC)."]}